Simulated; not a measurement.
{"formula": "Cu2(NO3)4·5H2O", "space_group": "C2/c", "property": "magnetic ground state among collinear orders", "method": {"name": "r²SCAN+rVV10", "program": "dft", "known_error": "On insulators without a U in our tests, it told rightly whether a magnet has a net moment or is an antiferromagnet in 124 of 135, missed measured ordered moments by 0.4 μB on average, and gave an order to 9 of 22 that really have none. Its competing phases and elements may have used any of our builds. Put on one zero, their energies agreed within 0.13 meV per atom in nine of ten, but about one magnetic run in fifty ended in another state."}, "notes": ["The moments are spins alone, and a site's is that within a sphere whose radius is about 0.4 of its atom's shortest bond.", "A label such as O2 counts that element's sites, in the structure's order.", "Without a U, the gap in r²SCAN+rVV10 of a compound with moments on an open d shell can be several times too narrow."], "caution": "Some of these results are doubtful; see the notes after them.", "values": {"magnetic_order": "antiferromagnetic", "kind_of_order_is_decided_in_this_method": false, "net_moment_μB_per_formula_unit": 0.0, "site_moments_μB": {"Cu": [0.7, -0.7], "O2": [0.03, -0.03], "O4": [0.06, -0.06], "O7": [0.06, -0.06]}, "list_of_orders": [{"order": "the ground state's order (spins opposed in none of the Cu–Cu pairs at 4.87 Å, all at 5.21 Å, all at 5.85 Å and all at 5.93 Å)", "energy_meV_per_magnetic_atom": -0.4}, {"order": "spins opposed in none of the Cu–Cu pairs at 4.87 Å, all at 5.21 Å, none at 5.85 Å and none at 5.93 Å", "energy_meV_per_magnetic_atom": -0.4}, {"order": "spins opposed in none of the Cu–Cu pairs at 4.87 Å, all at 5.21 Å, all at 5.85 Å and none at 5.93 Å", "energy_meV_per_magnetic_atom": -0.3}, {"order": "spins opposed in none of the Cu–Cu pairs at 4.87 Å, all at 5.21 Å, none at 5.85 Å and all at 5.93 Å", "energy_meV_per_magnetic_atom": -0.3}, {"order": "spins opposed in all of the Cu–Cu pairs at 4.87 Å, all at 5.21 Å, none at 5.85 Å and half at 5.93 Å", "energy_meV_per_magnetic_atom": -0.3}, {"order": "parallel spins", "energy_meV_per_magnetic_atom": 0}]}, "structure": {"cell": {"a": 21.932, "b": 4.873, "c": 15.519, "beta": 133.59}, "sites": [["Cu", "8f", 0.1236, 0.0142, 0.0101], ["N", "8f", 0.0964, 0.4236, 0.5875], ["N", "8f", 0.1699, 0.0279, 0.3877], ["H", "8f", -0.0002, 0.2216, 0.8229], ["H", "8f", 0.031, 0.0595, 0.6241], ["H", "8f", 0.0494, 0.4139, 0.2972], ["H", "8f", 0.2258, 0.3799, 0.8397], ["H", "8f", 0.2331, 0.3001, 0.3331], ["O", "4e", 0, 0.5316, 0.25], ["O", "8f", 0.0057, 0.046, 0.861], ["O", "8f", 0.0755, 0.4386, 0.1292], ["O", "8f", 0.088, 0.1585, 0.5837], ["O", "8f", 0.1257, 0.4814, 0.048], ["O", "8f", 0.1575, 0.2685, 0.3978], ["O", "8f", 0.1569, 0.166, 0.9288], ["O", "8f", 0.1954, 0.0313, 0.8392], ["O", "8f", 0.242, 0.0227, 0.6587]], "relaxed_in": "r²SCAN+rVV10", "starting_structure": "a calculated one from the Materials Project"}, "ground_state": {"method": "r²SCAN+rVV10", "program": "dft", "energy_above_hull_meV_per_atom": 0}, "notes_on_the_results": {"notes": ["By their coarse meshes of k-points, the list's energies can be several meV off.", "The lowest orders that were compared lie within 1 meV per magnetic atom of each other, so in this method the crystal would order only below about 10 K, if at all, unless other pairs of spins couple more strongly.", "The magnetic order is undecided, since the lowest states are too close to rank with confidence. One of them has a net moment of 1.0 μB per formula unit, and the values are for another. Spins are parallel out to 4.87 Å, and opposed in all of the Cu–Cu pairs at 5.21 Å and in all at 5.85 Å. The spins form alternating (100) layers, 4.0 Å apart.", "This is the lowest state found from 17 collinear starts. The list's distances and energies, per Cu, are from rougher runs with fewer k-points, on the structure relaxed from parallel spins. With the full k-points, and relaxed only where that promised a gain, this state lies 0.4 meV per Cu below parallel spins. Relaxing this order promised next to no gain, so its structure is the one to which the parallel start relaxed. In the rougher runs, an opposed order at −0.3 meV per Cu has a gap in r²SCAN+rVV10 that is 0.17 eV wider than parallel spins'. The list leaves out further states, from −0.2 up."]}}